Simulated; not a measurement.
{"formula": "CuAg6Au5", "space_group": "Immm", "property": "Bader charges", "method": {"name": "r²SCAN, with Bader's analysis of the density", "program": "our DFT code", "known_error": "In our tests on over 100 crystals, our DFT code's and VASP's mean charges of an element differed by 0.01 e in the median, and by about 0.3 e at most, in perchlorates, where our DFT code's match a calculation with all the electrons."}, "notes": ["Sites are numbered by element in the order of the structure's list, and are given only where an element's atoms differ by 0.05 e or more.", "A Bader charge is not an oxidation state: in a salt it's usually smaller, and in an alloy it also counts how the atoms share the space.", "Our own script averages the atoms' charges, and gives any maximum of the density on a bond between two like atoms of a non-metal or metalloid to those atoms.", "Electrons between the atoms, as in an electride, count as an atom's unless the density has a maximum there.", "The values leave out spin–orbit coupling."], "structure": {"cell": {"a": 4.041, "b": 8.254, "c": 12.181}, "sites": [["Cu", "2a", 0, 0, 0], ["Ag", "4h", 0, 0.2531, 0.5], ["Ag", "8l", 0, 0.2471, 0.165], ["Au", "2d", 0.5, 0, 0.5], ["Au", "4i", 0, 0, 0.3315], ["Au", "4j", 0.5, 0, 0.1587]], "relaxed_in": "r²SCAN", "starting_structure": "a calculated one from the Alexandria database"}, "values": {"mean_charges_e": {"Cu": 0.27, "Ag": 0.18, "Au": -0.27}, "charges_of_unlike_sites_e": {"Au1": -0.22, "Au2": -0.23, "Au3": -0.32}, "mean_basin_volumes_Å3": {"Cu": 12.7, "Ag": 15.8, "Au": 19.1}}, "ground_state": {"method": "r²SCAN", "program": "our DFT code", "energy_above_hull_meV_per_atom": 25, "magnetic_order": "none"}, "run_times": {"this_property": ["Our DFT code, r²SCAN single point with Bader charges (12 atoms, 432 k-points): 45 s on 4 vCPUs (AMD EPYC)."]}}